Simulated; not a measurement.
{"series": "Crystals in P4/mmm with 1 Cd, 1+4 Pd and 1 X in the primitive cell: Hall coefficients", "what_changes": "the element X, and at times its site or the structure's type", "about": "These values are gathered from the members' own records, and the series may have further members that aren't given here. A pair of members is compared in the methods that have both. The methods disagree on it if two put it in opposite orders, each by more than any stated margin, and it's otherwise too close to tell if one is within that margin. Signs are counted likewise. A percentage is null where the mean size is within the margin. Agreement between methods doesn't show that they're right.", "quantities": [{"quantity": "the mean weak-field Hall coefficient at 295 K, for equal mean free paths, in 1e-10 m³/C", "methods_and_checks": ["Plane-wave PAW DFT, on perfect crystals at zero pressure, some of which may really be disordered, or stable only at another pressure or temperature. The main method is r²SCAN. Every method takes the main one's 0 K lattice. The transport is semiclassical, and the scattering isn't calculated: all states are assumed to have equal paths. The mean is a third of the Hall tensor's trace, and is negative for electrons. Our Hall coefficients missed their lab check, which was fixed beforehand for equal paths. In 15 nonmagnetic compounds at room temperature, two of them silicides and none an aluminide, the main method's differed from the measured ones by a median 59%, with one sign wrong, and 5 of 14 elements' signs were wrong too. For equal times the compounds' differed by 57%, with no sign wrong. With the phonons' own scattering they differed by 39%, with no sign wrong, in the 14 that gave a value. Most of the measurements are of films or were read off figures, and three doubtful ones were left out. Other studies of three of our worst misses, which we looked for only afterwards, differ from those used by up to tenfold and lie nearer to ours, so these figures may overstate our errors up to twofold."], "members": [{"member": "Pd5CdP (P4/mmm)", "note": "The mean Hall coefficient's sign depends on the scattering: r²SCAN's for equal paths is the opposite of that for equal times, and so may be wrong.", "r²SCAN": 2.31, "PBEsol": 2.24, "LAK": 2.35, "HSE06": 2.47, "r²SCAN with spin–orbit coupling": 2.26}, {"member": "Pd5CdAs (P4/mmm)", "note": "For a field along at least one axis, the Hall coefficient's sign depends on the scattering.", "r²SCAN": 2.59, "PBEsol": 2.31, "LAK": 2.46, "HSE06": 2.56, "r²SCAN with spin–orbit coupling": 2.55}, {"member": "Pd5CdSe (P4/mmm)", "note": "For a field along at least one axis, the Hall coefficient's sign depends on the scattering. In r²SCAN its bands' parts of the mean Hall coefficient for equal paths nearly cancel, so unequal scattering could change even its sign.", "r²SCAN": 1.05, "PBEsol": 1.31, "LAK": 1.88, "HSE06": 2.62, "r²SCAN with spin–orbit coupling": 0.74}], "agreement": {"margin": 0.05, "all methods": {"on_each_member's_sign": {"agree": 3, "disagree": 0}, "on_each_pair's_order": {"agree": 1, "disagree": 2}}, "PBEsol against r²SCAN": {"on_each_member's_sign": {"agree": 3, "disagree": 0}, "on_each_pair's_order": {"agree": 3, "disagree": 0}, "mean_difference": -0.03, "mean_absolute_difference_as_percent_of_the_mean_size": 10.3, "mean_absolute_difference_in_changes_between_members_as_percent_of_their_mean_size": 35.1}, "LAK against r²SCAN": {"on_each_member's_sign": {"agree": 3, "disagree": 0}, "on_each_pair's_order": {"agree": 3, "disagree": 0}, "mean_difference": 0.247, "mean_absolute_difference_as_percent_of_the_mean_size": 16.8, "mean_absolute_difference_in_changes_between_members_as_percent_of_their_mean_size": 62.3}, "HSE06 against r²SCAN": {"on_each_member's_sign": {"agree": 3, "disagree": 0}, "on_each_pair's_order": {"agree": 1, "disagree": 2}, "mean_difference": 0.567, "mean_absolute_difference_as_percent_of_the_mean_size": 29.6, "mean_absolute_difference_in_changes_between_members_as_percent_of_their_mean_size": 103.9}, "r²SCAN with spin–orbit coupling against r²SCAN": {"on_each_member's_sign": {"agree": 3, "disagree": 0}, "on_each_pair's_order": {"agree": 3, "disagree": 0}, "mean_difference": -0.133, "mean_absolute_difference_as_percent_of_the_mean_size": 6.7, "mean_absolute_difference_in_changes_between_members_as_percent_of_their_mean_size": 17.5}}}, {"quantity": "the mean weak-field Hall coefficient at 295 K, for equal relaxation times, in 1e-10 m³/C", "methods_and_checks": ["Plane-wave PAW DFT, on perfect crystals at zero pressure, some of which may really be disordered, or stable only at another pressure or temperature. The main method is r²SCAN. Every method takes the main one's 0 K lattice. The transport is semiclassical, and the scattering isn't calculated: all states are assumed to have equal times. The mean is a third of the Hall tensor's trace, and is negative for electrons. Our Hall coefficients missed their lab check, which was fixed beforehand for equal paths. In 15 nonmagnetic compounds at room temperature, two of them silicides and none an aluminide, the main method's differed from the measured ones by a median 59%, with one sign wrong, and 5 of 14 elements' signs were wrong too. For equal times the compounds' differed by 57%, with no sign wrong. With the phonons' own scattering they differed by 39%, with no sign wrong, in the 14 that gave a value. Most of the measurements are of films or were read off figures, and three doubtful ones were left out. Other studies of three of our worst misses, which we looked for only afterwards, differ from those used by up to tenfold and lie nearer to ours, so these figures may overstate our errors up to twofold."], "members": [{"member": "Pd5CdP (P4/mmm)", "note": "The mean Hall coefficient's sign depends on the scattering: r²SCAN's for equal paths is the opposite of that for equal times, and so may be wrong.", "r²SCAN": -0.244, "PBEsol": -0.474, "LAK": 0.072, "HSE06": -0.076, "r²SCAN with spin–orbit coupling": -0.305}, {"member": "Pd5CdAs (P4/mmm)", "note": "For a field along at least one axis, the Hall coefficient's sign depends on the scattering.", "r²SCAN": 0.522, "PBEsol": 0.337, "LAK": 0.688, "HSE06": 0.662, "r²SCAN with spin–orbit coupling": 0.524}, {"member": "Pd5CdSe (P4/mmm)", "note": "For a field along at least one axis, the Hall coefficient's sign depends on the scattering. In r²SCAN its bands' parts of the mean Hall coefficient for equal paths nearly cancel, so unequal scattering could change even its sign.", "r²SCAN": 3.43, "PBEsol": 5.58, "LAK": 3.31, "HSE06": 3.83, "r²SCAN with spin–orbit coupling": 3.82}], "agreement": {"margin": 0.05, "all methods": {"on_each_member's_sign": {"agree": 2, "disagree": 1}, "on_each_pair's_order": {"agree": 3, "disagree": 0}}, "PBEsol against r²SCAN": {"on_each_member's_sign": {"agree": 3, "disagree": 0}, "on_each_pair's_order": {"agree": 3, "disagree": 0}, "mean_difference": 0.578, "mean_absolute_difference_as_percent_of_the_mean_size": 61.1, "mean_absolute_difference_in_changes_between_members_as_percent_of_their_mean_size": 64.8}, "LAK against r²SCAN": {"on_each_member's_sign": {"agree": 2, "disagree": 1}, "on_each_pair's_order": {"agree": 3, "disagree": 0}, "mean_difference": 0.121, "mean_absolute_difference_as_percent_of_the_mean_size": 14.3, "mean_absolute_difference_in_changes_between_members_as_percent_of_their_mean_size": 11.9}, "HSE06 against r²SCAN": {"on_each_member's_sign": {"agree": 3, "disagree": 0}, "on_each_pair's_order": {"agree": 3, "disagree": 0}, "mean_difference": 0.236, "mean_absolute_difference_as_percent_of_the_mean_size": 16.9, "mean_absolute_difference_in_changes_between_members_as_percent_of_their_mean_size": 7.1}, "r²SCAN with spin–orbit coupling against r²SCAN": {"on_each_member's_sign": {"agree": 3, "disagree": 0}, "on_each_pair's_order": {"agree": 3, "disagree": 0}, "mean_difference": 0.11, "mean_absolute_difference_as_percent_of_the_mean_size": 10.8, "mean_absolute_difference_in_changes_between_members_as_percent_of_their_mean_size": 12.3}}}, {"quantity": "the transverse magnetoresistance at 295 K, in 10 T and for a path of 10 nm, in %", "methods_and_checks": ["Plane-wave PAW DFT, on perfect crystals at zero pressure, some of which may really be disordered, or stable only at another pressure or temperature. The main method is r²SCAN. Every method takes the main one's 0 K lattice. The transport is semiclassical, and the scattering isn't calculated: all states are assumed to have equal paths. It's a mean over three axes at right angles, and has no lab check."], "members": [{"member": "Pd5CdP (P4/mmm)", "r²SCAN": 1.4, "PBEsol": 1.4, "LAK": 1.3, "HSE06": 1.3, "r²SCAN with spin–orbit coupling": 1.3}, {"member": "Pd5CdAs (P4/mmm)", "r²SCAN": 1.5, "PBEsol": 1.5, "LAK": 1.4, "HSE06": 1.4, "r²SCAN with spin–orbit coupling": 1.5}, {"member": "Pd5CdSe (P4/mmm)", "r²SCAN": 1.7, "PBEsol": 2.2, "LAK": 1.4, "HSE06": 1.6, "r²SCAN with spin–orbit coupling": 1.5}], "agreement": {"margin": 0.01, "all methods": {"on_each_member's_sign": {"agree": 3, "disagree": 0}, "on_each_pair's_order": {"agree": 2, "disagree": 0, "too_close_to_tell": 1}}, "PBEsol against r²SCAN": {"on_each_member's_sign": {"agree": 3, "disagree": 0}, "on_each_pair's_order": {"agree": 3, "disagree": 0}, "mean_difference": 0.167, "mean_absolute_difference_as_percent_of_the_mean_size": 10.9, "mean_absolute_difference_in_changes_between_members_as_percent_of_their_mean_size": 166.7}, "LAK against r²SCAN": {"on_each_member's_sign": {"agree": 3, "disagree": 0}, "on_each_pair's_order": {"agree": 2, "disagree": 0, "too_close_to_tell": 1}, "mean_difference": -0.167, "mean_absolute_difference_as_percent_of_the_mean_size": 10.9, "mean_absolute_difference_in_changes_between_members_as_percent_of_their_mean_size": 66.7}, "HSE06 against r²SCAN": {"on_each_member's_sign": {"agree": 3, "disagree": 0}, "on_each_pair's_order": {"agree": 3, "disagree": 0}, "mean_difference": -0.1, "mean_absolute_difference_as_percent_of_the_mean_size": 6.5, "mean_absolute_difference_in_changes_between_members_as_percent_of_their_mean_size": 0.0}, "r²SCAN with spin–orbit coupling against r²SCAN": {"on_each_member's_sign": {"agree": 3, "disagree": 0}, "on_each_pair's_order": {"agree": 2, "disagree": 0, "too_close_to_tell": 1}, "mean_difference": -0.1, "mean_absolute_difference_as_percent_of_the_mean_size": 6.5, "mean_absolute_difference_in_changes_between_members_as_percent_of_their_mean_size": 66.7}}}]}